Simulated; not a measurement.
{"formula": "MgGaF5", "space_group": "C222_1", "property": "point defect", "of": {"defect": "Ga vacancy"}, "method": {"name": "r²SCAN supercell at one k-point, searched from several starting structures in PBEsol, corrected for its size, and set against HSE06's band edges", "program": "VASP 6.6.1, with our DFT code for the band edges and the permittivity, and pydefect 0.10.1 for the correction"}, "notes": ["Charges from +3 to −3 were calculated, in a supercell of 84 atoms whose images lie 10.0 Å apart. There, at one mean-value k-point, away from Γ, VASP relaxed 58 defect structures with PBEsol, and then, with r²SCAN, the best at each charge that the defect held. A relaxation stops, often at its first step in the second functional, once it is predicted to gain under 4 meV more in the first or 8 meV in the second, and that gain is counted. One that runs out of steps may have up to 50 meV left. The size correction (after Kumagai and Oba) uses a static permittivity of 5.5 to 6.5 by axis.", "Each charge's spin was chosen at a k-point that splits degenerate levels, and in PBEsol unless another came close there, so a higher one may be the true one. Only the nearest neighbours are listed, so longer bonds may be left out.", "The remaining notes are on the crystal's structure and ground state.", "The gap of a halide in r²SCAN is typically 25 to 35% too narrow, by our tests."], "caution": "Some of these results are doubtful; see the notes after them.", "values": {"stable_charges": null, "transition_levels": null, "formation_energy_with_fermi_level_at_valence_band_top_eV": null, "formation_energy_with_fermi_level_in_mid_gap_eV": null}, "structure": {"cell": {"a": 4.744, "b": 14.141, "c": 4.575}, "sites": [["Mg", "4b", 0, 0.1887, 0.25], ["Ga", "4b", 0, 0.4083, 0.25], ["F", "4a", 0.6626, 0, 0], ["F", "8c", 0.1716, 0.3026, 0.0338], ["F", "8c", 0.1953, 0.1018, 0.9973]], "relaxed_in": "r²SCAN", "starting_structure": "a calculated one, made by putting other elements into a structure from the Materials Project or the Crystallography Open Database and relaxing it with the learned potential PET-OMat"}, "ground_state": {"method": "r²SCAN", "program": "our DFT code", "energy_above_hull_meV_per_atom": 17, "magnetic_order": "none"}, "notes_on_the_results": {"notes": ["The band edges are HSE06's, by our DFT code, 8.3 eV apart. Aligned by the mean electrostatic potential, HSE06's valence-band top lies 1.14 eV below r²SCAN's, and its conduction-band bottom 0.41 eV above r²SCAN's, whose gap is 6.79 eV with the supercell's settings. Unless it is said below, a deep level stays put while those edges move, so its depth changes by that edge's shift.", "The defect's levels aren't settled, since at a charge of 0, −1 and −2 a run didn't finish or didn't settle.", "The study goes on without counting those runs of the defect, so none of the numbers below is settled. As the Fermi level rises through the gap, the defect's charge goes from +1 to 0, then −2, then −3. (+1/0) lies 1.52 eV above the valence-band top and 6.82 eV below the conduction-band bottom. (0/−2) isn't settled: it comes out 2.59 eV above the valence-band top and 5.75 eV below the conduction-band bottom, but would move towards the trapped hole's level by as much as that one is too deep, divided by its change of charge. The crossing (0/−3) doesn't depend on that, and lies 3.80 eV above the valence-band top. (−2/−3) lies 6.22 eV above the valence-band top and 2.11 eV below the conduction-band bottom: its hole traps itself on a single F (one with 1 Mg neighbour). That comes from the closed shell's own orbital, counted from the band edge, which avoids the self-interaction that spreads such a carrier. This level moves with that edge, so HSE06's shift is no part of its depth.", "At a charge of −3, its 6 nearest F (at first 1.84 to 1.97 Å away) move about 0.2 Å outwards. At a charge of 0, with three unpaired electrons and 98% of the atoms' spin on six F, its 6 nearest F (at first 1.84 to 1.97 Å away) move by up to 0.1 Å outwards and 0.1 Å inwards. At a charge of +1, one F atom nearby moves 2.2 Å, into the empty site, and then has 2 F at 1.56 to 1.87 Å, while one other F atom moves 2.2 Å, and 4 atoms have between them formed 2 F–F bonds of 1.56 Å. At a charge of −2 the defect has the trapped hole. 95% of its orbital is on one F. The F's bond to Mg, of 1.78 Å, lengthens by 0.24 Å.", "Formation energy, not settled: 2.65 eV with the Fermi level in mid-gap (4.30 eV at the valence-band top and −7.80 eV at the conduction-band bottom), under the conditions of growth that favour the defect most, with a chemical potential, counted from the element at 0 K, of −8.34 eV for Ga, in equilibrium with F₂ gas at 1000 K and 1 bar and solid GaF₃ from the Materials Project. Under the conditions that favour it least, it costs 8.34 eV more. Where the energy is below zero, the defect would form until it had moved the Fermi level. These energies put the crystal 17 meV per atom above its competing phases of other formulas, which is within the functional's error, so it is taken as level with them, which narrows the chemical potentials' range or fixes them.", "At a charge of 0 the defect can capture an electron from the conduction-band bottom, which frees 5.53 eV. Its luminescence isn't settled, since its levels aren't, so these numbers are only for information. The atoms then move, by 4.5 amu^½ Å in mass-weighted distance, and give 1.85 eV to phonons, so the emission peaks at 3.68 eV. Of that relaxation, 0.60 eV is the correction for the cell's size, mostly for the ions' polarisation beyond it. The motion and its forces are only those within the cell. By the forces that set off that motion, the phonons' mean energy is 51 meV, and so the Huang–Rhys factor is 36. That makes the band 0.73 eV wide at half its height in the cold, and 0.83 eV at 300 K. The two states' parabolas cross 1.8 eV up, which is the classical barrier to capture without light. Any error in HSE06's gap passes into these energies. This capture is at the level (0/−1), 2.81 eV above the valence-band top and 5.53 eV below the conduction-band bottom. That isn't among the levels above, since the state at a charge of −1 misses being stable by 0.22 eV where it comes nearest. In that state, with two unpaired electrons and 61% of the atoms' spin on two F, its 6 nearest F (at first 1.84 to 1.97 Å away) move by up to 0.1 Å outwards and 0.2 Å inwards.", "At a charge of +1, 0, −1 and −2 at least one starting structure didn't settle, or rearranged the whole cell, and is left out. At a charge of −1 or above, the vacancy's holes can bond the anions around it in many ways. So further starting structures brought those anions together, or moved one towards the empty site. The most promising new structures, if any, were also relaxed in r²SCAN, and count where it finds them clearly lower. A still lower one isn't ruled out.", "These further numbers aren't settled. A state at a charge of +2 isn't counted, since this method can't put a further, loosely held hole on the same footing as the trapped first one. If it is counted, then by r²SCAN's own states, at +3, +2, +1, 0, −1 and −3, without the trapped one, (+2/+1) lies 0.47 eV above the valence-band top."], "on_the_method": {"known_error": "This sort of defect wasn't checked systematically, but donors' levels deeper than 0.1 eV were 0.4 eV from measured ones on average, and anion vacancies' 0.6 eV; formation energies were 0.5 eV off for Schottky and Frenkel pairs, nearly all in halides, and a like calculation of neutral oxygen vacancies was 0.8 eV off."}}, "run_times": {"this_property": ["Our DFT code, r²SCAN single point (14 atoms, 75 k-points): 11 s on 4 vCPUs (Intel Xeon).", "Our DFT code, HSE06 single point (14 atoms, 36 k-points): 16 s on 16 vCPUs (AMD EPYC).", "Our DFT code, r²SCAN single point with band energies (14 atoms, 144 k-points, bands at 4 k-points): 12 s on 4 vCPUs (AMD EPYC).", "Our DFT code, r²SCAN DFPT Γ-point phonons, permittivity and Born charges with their ground state (14 atoms, 75 k-points, further k-points of its own for the field's response): 27 s on 16 vCPUs (AMD EPYC).", "pydefect, finite-size charge corrections, 63 runs: 2 to 5 s each on 4 vCPUs, summing to 2.5 min.", "Its runs, timed or not, include those on the perfect crystal, and any on an element, but not those behind its hull of competing phases."]}}